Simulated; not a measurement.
{"series": "Ions by the loss of NH3 from AlMeₙ(NH3), in the gas", "what_changes": "the number of Me ligands, n", "about": "These values are gathered from the members' own records, and the series may have further members that aren't given here. A pair of members is compared in the methods that have both. The methods disagree on it if two put it in opposite orders, each by more than any stated margin, and it's otherwise too close to tell if one is within that margin. Signs are counted likewise. A percentage is null where the mean size is within the margin. Agreement between methods doesn't show that they're right.", "quantities": [{"quantity": "the threshold at 0 K of dissociative ionisation, in eV", "methods_and_checks": ["A threshold is the least energy that an electron has to bring for the parts at rest, with no barrier or resonance calculated, and a negative one means that the step gives out energy. Single points in PySCF, in a triple-zeta basis with diffuse functions (quadruple zeta for CCSD(T)), on ωB97X-D3(BJ) structures, with a shared spin–orbit shift and, unless the value is vertical, zero-point energy. A member may never have been made. Each ion has the lowest form that any start reached. Other isomers weren't searched for, and may lie lower. The check that follows covers only the members that are marked as within it. On 16 measured thresholds of dissociative ionisation (of halomethanes, three hydrides and three carbonyls), ωB97M-V is off by a mean of 0.25 eV (2.1%), which passes the limit of 3% that was set beforehand, as do its trends."], "members": [{"member": "e⁻ + Al(NH3) → Al⁺ + NH3 + 2 e⁻", "note": "Al(NH3) keeps 1 imaginary mode, of up to 103i cm⁻¹, which pushing the atoms that way didn't remove.", "ωB97M-V": 6.11, "PBE0-D3(BJ)": 6.66, "r²SCAN-D4": 6.72, "B2GP-PLYP-D3(BJ)": 6.35, "CCSD(T)": 6.45}, {"member": "e⁻ + AlMe(NH3) → AlMe⁺ + NH3 + 2 e⁻", "ωB97M-V": 8.12, "PBE0-D3(BJ)": 8.11, "r²SCAN-D4": 8.04, "B2GP-PLYP-D3(BJ)": 8.07, "CCSD(T)": 8.26}, {"member": "e⁻ + AlMe2(NH3) → AlMe2⁺ + NH3 + 2 e⁻", "ωB97M-V": 6.79, "PBE0-D3(BJ)": 7.06, "r²SCAN-D4": 7.14, "B2GP-PLYP-D3(BJ)": 6.92, "CCSD(T)": 7.04}, {"member": "e⁻ + AlMe3(NH3) → AlMe3⁺ + NH3 + 2 e⁻", "ωB97M-V": 9.86, "PBE0-D3(BJ)": 9.74, "r²SCAN-D4": 9.66, "B2GP-PLYP-D3(BJ)": 9.82, "CCSD(T)": 9.97}], "agreement": {"margin": 0.05, "all methods": {"on_each_member's_sign": {"agree": 4, "disagree": 0}, "on_each_pair's_order": {"agree": 6, "disagree": 0}}, "PBE0-D3(BJ) against ωB97M-V": {"on_each_member's_sign": {"agree": 4, "disagree": 0}, "on_each_pair's_order": {"agree": 6, "disagree": 0}, "mean_difference": 0.173, "mean_absolute_difference_as_percent_of_the_mean_size": 3.1, "mean_absolute_difference_in_changes_between_members_as_percent_of_their_mean_size": 18.2}, "r²SCAN-D4 against ωB97M-V": {"on_each_member's_sign": {"agree": 4, "disagree": 0}, "on_each_pair's_order": {"agree": 6, "disagree": 0}, "mean_difference": 0.17, "mean_absolute_difference_as_percent_of_the_mean_size": 4.0, "mean_absolute_difference_in_changes_between_members_as_percent_of_their_mean_size": 22.7}, "B2GP-PLYP-D3(BJ) against ωB97M-V": {"on_each_member's_sign": {"agree": 4, "disagree": 0}, "on_each_pair's_order": {"agree": 6, "disagree": 0}, "mean_difference": 0.07, "mean_absolute_difference_as_percent_of_the_mean_size": 1.5, "mean_absolute_difference_in_changes_between_members_as_percent_of_their_mean_size": 8.3}, "CCSD(T) against ωB97M-V": {"on_each_member's_sign": {"agree": 4, "disagree": 0}, "on_each_pair's_order": {"agree": 6, "disagree": 0}, "mean_difference": 0.21, "mean_absolute_difference_as_percent_of_the_mean_size": 2.7, "mean_absolute_difference_in_changes_between_members_as_percent_of_their_mean_size": 6.4}}}, {"quantity": "the threshold at 0 K of dissociative attachment, with the electron on what remains, in eV", "methods_and_checks": ["A threshold is the least energy that an electron has to bring for the parts at rest, with no barrier or resonance calculated, and a negative one means that the step gives out energy. Single points in PySCF, in a triple-zeta basis with diffuse functions (quadruple zeta for CCSD(T)), on ωB97X-D3(BJ) structures, with a shared spin–orbit shift and, unless the value is vertical, zero-point energy. A member may never have been made. Each ion has the lowest form that any start reached. Other isomers weren't searched for, and may lie lower. Thresholds of attachment aren't checked against measurements."], "members": [{"member": "e⁻ + Al(NH3) → Al⁻ + NH3", "note": "Al(NH3) keeps 1 imaginary mode, of up to 103i cm⁻¹, which pushing the atoms that way didn't remove.", "ωB97M-V": 0.13, "PBE0-D3(BJ)": 0.07, "r²SCAN-D4": -0.02, "B2GP-PLYP-D3(BJ)": 0.17, "CCSD(T)": 0.05}, {"member": "e⁻ + AlMe2(NH3) → AlMe2⁻ + NH3", "ωB97M-V": -0.13, "PBE0-D3(BJ)": 0.09, "r²SCAN-D4": 0.16, "B2GP-PLYP-D3(BJ)": 0.01, "CCSD(T)": -0.11}, {"member": "e⁻ + AlMe3(NH3) → AlMe3⁻ + NH3", "ωB97M-V": 1.16, "PBE0-D3(BJ)": 0.99, "r²SCAN-D4": 0.95, "B2GP-PLYP-D3(BJ)": 1.09, "CCSD(T)": 1.02}], "agreement": {"margin": 0.05, "all methods": {"on_each_member's_sign": {"agree": 1, "disagree": 1, "too_close_to_tell": 1}, "on_each_pair's_order": {"agree": 2, "disagree": 1}}, "PBE0-D3(BJ) against ωB97M-V": {"on_each_member's_sign": {"agree": 2, "disagree": 1}, "on_each_pair's_order": {"agree": 2, "disagree": 0, "too_close_to_tell": 1}, "mean_difference": -0.00333, "mean_absolute_difference_as_percent_of_the_mean_size": 31.7, "mean_absolute_difference_in_changes_between_members_as_percent_of_their_mean_size": 30.2}, "r²SCAN-D4 against ωB97M-V": {"on_each_member's_sign": {"agree": 1, "disagree": 1, "too_close_to_tell": 1}, "on_each_pair's_order": {"agree": 2, "disagree": 1}, "mean_difference": -0.0233, "mean_absolute_difference_as_percent_of_the_mean_size": 45.8, "mean_absolute_difference_in_changes_between_members_as_percent_of_their_mean_size": 38.8}, "B2GP-PLYP-D3(BJ) against ωB97M-V": {"on_each_member's_sign": {"agree": 2, "disagree": 0, "too_close_to_tell": 1}, "on_each_pair's_order": {"agree": 3, "disagree": 0}, "mean_difference": 0.0367, "mean_absolute_difference_as_percent_of_the_mean_size": 17.6, "mean_absolute_difference_in_changes_between_members_as_percent_of_their_mean_size": 16.3}, "CCSD(T) against ωB97M-V": {"on_each_member's_sign": {"agree": 2, "disagree": 0, "too_close_to_tell": 1}, "on_each_pair's_order": {"agree": 3, "disagree": 0}, "mean_difference": -0.0667, "mean_absolute_difference_as_percent_of_the_mean_size": 16.9, "mean_absolute_difference_in_changes_between_members_as_percent_of_their_mean_size": 12.4}}}]}